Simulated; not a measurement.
{"formula": "Ca3ScIn4", "space_group": "P4/mmm", "property": "relaxed structure and formation energy", "method": {"name": "r²SCAN", "program": "dft", "known_error": "On alloys and other crystals with few anions or none in our tests, it missed measured formation enthalpies by 0.05 eV per atom and volumes by 1.5% on average. Its competing phases and elements may have used any of our builds. Put on one zero, their energies agreed within 0.13 meV per atom in nine of ten, but about one magnetic run in fifty ended in another state."}, "notes": ["A learned potential took the relaxation's first steps, and DFT finished it. No distortion of lower symmetry was looked for, except any that an order of spins or orbitals brings, so the crystal may be unstable against one.", "The hull is built from a list of measured and predicted phases of these elements, in the same method. Most of those were relaxed by a learned potential and then loosely by DFT, which in a few left the potential's cell as it was.", "In our tests the cohesive energies of 22 transition metals missed by 0.4 eV per atom on average, and a compound carries its elements' errors in proportion.", "The states at the Fermi level are averaged over about 0.1 eV.", "A label such as Ca1 counts that element's sites, in the structure's order.", "The formation energy is relative to fcc Ca, hcp Sc (ferromagnetic in r²SCAN, unlike the real metal; the moments lower that metal by about 40 meV per Sc atom) and tetragonal In.", "Our list of phases has no other structure of this formula, so none was compared."], "structure": {"cell": {"a": 3.706, "c": 15.516}, "sites": [["Ca", "1a", 0, 0, 0], ["Ca", "2g", 0, 0, 0.2617], ["Sc", "1b", 0, 0, 0.5], ["In", "2h", 0.5, 0.5, 0.1321], ["In", "2h", 0.5, 0.5, 0.3936]], "relaxed_in": "r²SCAN", "before_relaxation": {"source": "a calculated one from the Alexandria database", "space_group": "P4/mmm", "cell": {"a": 3.721, "c": 15.537}, "sites": [["Ca", "1a", 0, 0, 0], ["Ca", "2g", 0, 0, 0.26], ["Sc", "1b", 0, 0, 0.5], ["In", "2h", 0.5, 0.5, 0.131], ["In", "2h", 0.5, 0.5, 0.3918]]}}, "values": {"formation_energy_eV_per_atom": -0.558, "energy_above_hull_meV_per_atom": 20, "cohesive_energy_eV_per_atom": 3.04, "band_gap_eV": 0.0, "states_at_fermi_level_per_eV_per_atom": 0.44, "unenhanced_sommerfeld_coefficient_mJ_per_K2_per_mol_of_atoms": 1.03, "density_g_per_cm3": 4.87, "volume_Å3_per_atom": 26.64, "magnetic_order": "none", "dimensions_of_bonding": 3, "is_polar": false, "nearest_neighbours_Å": {"Sc–In": 3.1, "Ca–In": 3.3}, "neighbours": {"Ca1": "8 In at 3.33 Å and 4 Ca at 3.71 Å", "Ca2": "8 In (4 at 3.30 and 4 at 3.33 Å), 1 Sc at 3.70 Å and 4 Ca at 3.71 Å", "Sc": "8 In at 3.10 Å, 2 Ca at 3.70 Å and 4 Sc at 3.71 Å", "In1": "8 Ca (4 at 3.30 and 4 at 3.33 Å) and 4 In at 3.71 Å", "In2": "4 Sc at 3.10 Å, 5 In (1 at 3.30 and 4 at 3.71 Å) and 4 Ca at 3.33 Å"}, "lowest_mixture_of_other_formulas": [{"formula": "CaIn", "space_group": "I4/mmm", "share_of_atoms": 0.75, "formation_energy_eV_per_atom": -0.586, "structure_is_from": "the Materials Project"}, {"formula": "ScIn", "space_group": "P4/mmm", "share_of_atoms": 0.25, "formation_energy_eV_per_atom": -0.556, "structure_is_from": "the Materials Project"}], "energy_above_that_mixture_meV_per_atom": 20}, "notes_on_the_results": {"notes": ["No lower state came from starting with parallel or opposed spins."]}, "run_times": {"relaxation_and_ground_state": ["The learned potential PET-MAD, first guess at the structure, which DFT may not use (8 atoms): 12 s on 4 vCPUs (AMD EPYC).", "r²SCAN single point, 10 runs: from 9 s (8 atoms, 196 k-points, light settings) to 24 s (16 atoms, 98 k-points, spin-polarised, light settings) on 4 vCPUs, summing to 2.6 min.", "r²SCAN single point (16 atoms, 128 k-points, spin-polarised, light settings): 14 s on 16 vCPUs (AMD EPYC).", "r²SCAN relaxation (8 atoms, 196 k-points, 5 steps): 21 s on 4 vCPUs (AMD EPYC).", "r²SCAN single point with band energies (8 atoms, 256 k-points, bands at 123 k-points): 11 s on 16 vCPUs (AMD EPYC).", "Together these used 19 vCPU-minutes."]}}